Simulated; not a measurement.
{"subject": "A step of wet etching: the Si–O bond of Si(OSiH₃)(OH)₂–OSiH₃, attacked in water by HF, with 2 further water molecules", "context": "The cluster is a free molecule that stands for one site of SiO₂, with no lattice to hold it. The etchant is met in dilute HF. Clusters and etchants are crossed systematically, so this needn't be a workable etch, and one step's rate isn't a film's etch rate.", "cluster_smiles": "O[Si:1](O)(O[SiH3])[O:2][SiH3]", "etchant_smiles": "[FH:3]", "numbered_atoms": "1 is the centre, 2 leaves it, and 3 or an atom like it attacks. Protons on N, O, S and halogens are free to move, so the names are of the starting forms.", "total_charge": 0, "method": {"search": "A learned potential (OrbMol-v2), with a correction for the solvent that we fitted to DFT, searched at random for the complexes, intermediates and saddles, with protons passing directly or by way of the other molecules. It kept only paths on which the named etchant breaks the named bond, though a water may bind the centre too, and which leave the cluster's other bonds whole. So an attack by another of the molecules, on another bond or on a capping group may be faster. Most of that search ran on a quicker network that we taught to copy the potential, which then refined the lowest. All structures are closed shells, so no path by way of radicals, or of the solid's own electrons and holes, was searched.", "structures_and_vibrations": "B3LYP-D4 in PySCF, in a C-PCM continuum of water with SMD's radii (but at least 2 Å for metals), then converged the lowest candidates, followed each saddle downhill to both its ends by relaxations in short steps, and gave the vibrations, by differences of its forces. Its basis is def2-SVP on H to F, and def2-TZVP on heavier atoms without the main groups' f functions, with diffuse functions on N, chalcogens and halogens. Every structure, vibration and energy here is from DFT or beyond. ", "energies": "Final energies are single points by PySCF, in the def2-TZVPD basis with density fitting, in SMD's continuum of water at 25 °C, with SMD18's radii for Br and I and at least 2 Å for each metal. Elements past Kr have def2's scalar-relativistic core potentials, and there is no other relativity, no spin–orbit coupling and no counterpoise correction. The second continuum is C-PCM, with 1.2 times the van der Waals radii (1.32 Å for H, and at least 2.4 Å for metals) and no surface tensions. The values in a vacuum are on the same structures. There most ions with two or more negative charges don't bind their last electrons, which only the basis holds in. CCSD(T) is a composite estimate of its basis limit in a vacuum, with ωB97M-V's solvation energy added: Hartree–Fock in quadruple zeta, MP2's correlation extrapolated from triple and quadruple zeta (both by PySCF), and Psi4's DLPNO-CCSD(T) less its local MP2 in triple zeta, with its normal cut-offs, but for a tight one on pairs and looser ones on triples. The bases are jun-cc-pV(n+d)Z for H, B to F and Al to Cl, cc-pwCVnZ for the d block, and aug-cc-pwCVnZ less its highest diffuse shell for the heavier p block, with core potentials from Cu on. The d block's outer cores and the heavier p block's d shells are correlated, and other cores are frozen. On 14 small reactions of ours, the local approximation was 0.014 eV (0.6% of their mean size) from canonical CCSD(T) on average, and at most 0.04 eV (3%), and bound every complex a little too weakly.", "charges_and_bond_orders": "Charges, Wiberg's bond orders (both in intrinsic atomic orbitals) and frontier levels are ωB97M-V's in SMD. Atoms are numbered by their lines in that point's own structure, and angles are in degrees.", "free_energies": "A free energy adds to each method's energy the zero-point and thermal terms of a rigid rotor and harmonic oscillator, with Grimme's free-rotor entropy for soft modes, at 1 mol/L. Each state is the lowest arrangement that was found for it, with no symmetry number or entropy of conformers, so values are for one bond. Changes of conformer and of hydrogen bonds, the moves of protons away from an intermediate's centre or within the reactants' and products' complexes, and a metal's uptake of water are all taken to be fast.", "barriers_and_rates": "The barrier is the largest rise in free energy along the path, from the separate reactants, their complex, or any intermediate that is reached before that rise's top. B3LYP-D4, with estimated thermal terms, judges which minima off the path are so reached. But where such a minimum seemed deep enough to raise the barrier, and its way in lay within about 30 kJ/mol of that top, ωB97M-V at 25 °C settles it for all methods. Every method's barrier is along the path that is lowest by ωB97M-V, which needn't be its own lowest. Rates are Eyring's, with no tunnelling or recrossing. The continuum is that of pure water at 25 °C at every temperature, which is a rough stand-in for a hot or concentrated bath, and its own entropy is counted in the energy. Bringing molecules together costs a gas's entropy here, so a barrier from the separate reactants probably grows too fast with temperature, by roughly 15 kJ/mol in 100 K, and these rates give no reliable activation energy."}, "known_errors": "These calculations missed their check against measurements, in every method. On 31 measured rates of molecules in water, ωB97M-V's barriers are 13 kJ/mol (17%) off on average, which is over a hundredfold in rate. It orders 49 of 53 clearly different pairs of molecules' rates rightly, but its differences are about as far off as the measured ones are large. Against 19 etch rates of Si, Ge and their compounds, each taken as one site's barrier, it's 27 kJ/mol (30%) off, and orders only 16 of 21 clear pairs rightly, so it doesn't predict selectivities. Its 22 activation energies are 30 kJ/mol (51%) too low on average. No molecule tested an oxidation, fluoride's attack on Si, or any bond of Si or Ge but Si–O, and nothing tested HfO₂, ZrO₂, a low-k film or any III–V compound but AlN. For Si–O bonds, ωB97M-V's barriers are 13 kJ/mol (19%) too high on average for four methylsiloxanes with H₃O⁺ and OH⁻, but 30 (30%) too low against six etch rates of silica. In our own tests, three new searches in place of the one, with an earlier and less thorough way of following them up, moved 102 barriers by 4 kJ/mol (6%) on average, 13 of them by over 10, and by at most 26. Converging and vibrating the structures again in a triple-zeta basis on every atom moved 21 smaller cases' barriers by 1.2 kJ/mol (1.4%) on average, and by at most 4. The forces leave out the grid's response. Adding it, on a finer grid, moved 34 structures' free energies by 0.3 kJ/mol on average (0.4% of a typical barrier), and by at most 3.", "separate_reactants": {"about": "The zero of every level is the cluster alone at 1 mol/L, and the etchant together with its waters at 1 mol/L, each in the continuum.", "cluster": {"centre": "Si2", "centre's_charge": 1.96, "centre's_neighbours": [{"atoms": "Si2–O6", "group": "O(Si), which leaves", "length_ang": 1.619, "bond_order": 0.73, "charge": -1.02, "hydrogen_bonds_accepted": 0}, {"atoms": "Si2–O1", "group": "OH", "length_ang": 1.633, "bond_order": 0.76, "charge": -0.91, "hydrogen_bonds_accepted": 0, "angle_from_the_leaving_atom": 105}, {"atoms": "Si2–O3", "group": "OH", "length_ang": 1.636, "bond_order": 0.75, "charge": -0.91, "hydrogen_bonds_accepted": 0, "angle_from_the_leaving_atom": 112}, {"atoms": "Si2–O4", "group": "O(Si)", "length_ang": 1.619, "bond_order": 0.72, "charge": -1.02, "hydrogen_bonds_accepted": 0, "angle_from_the_leaving_atom": 111}], "highest_filled_eV": -11.099, "lowest_empty_eV": 0.637, "imaginary_modes_counted_as_real_per_cm": ["16i"]}, "etchant_with_its_waters": {"molecules": "HF + 2 H₂O", "highest_filled_eV": -11.916}}, "mechanism": "associative: the centre takes a new group, and the bond breaks afterwards", "lowest_path_found": [{"point": "the reactants' complex", "molecules": "Si₃H₈O₄ + HF + 2 H₂O", "free_energy_at_25_C_kJ_per_mol": {"ωB97M-V": 24.6, "PBE0-D3(BJ)": 18.7, "r²SCAN-D4": 16.5, "LC-ωPBE-D3(BJ)": 24.4, "CCSD(T)": 29.4, "ωB97M-V in C-PCM": 27.9}, "energy_without_thermal_terms_by_ωB97M-V_kJ_per_mol": -35.5, "centre": "Si2", "centre's_charge": 1.95, "centre's_neighbours": [{"atoms": "Si2–O6", "group": "O(Si), which leaves", "length_ang": 1.618, "bond_order": 0.73, "charge": -1.02, "hydrogen_bonds_accepted": 0}, {"atoms": "Si2–O1", "group": "OH", "length_ang": 1.648, "bond_order": 0.71, "charge": -0.89, "hydrogen_bonds_accepted": 1, "angle_from_the_leaving_atom": 111}, {"atoms": "Si2–O3", "group": "OH", "length_ang": 1.623, "bond_order": 0.79, "charge": -0.93, "hydrogen_bonds_accepted": 0, "angle_from_the_leaving_atom": 106}, {"atoms": "Si2–O4", "group": "O(Si)", "length_ang": 1.615, "bond_order": 0.73, "charge": -1.02, "hydrogen_bonds_accepted": 0, "angle_from_the_leaving_atom": 111}]}, {"point": "saddle 1", "what": "Between the two ends of its descents, Si2–F8 forms, H19 moves from F8 to O9 and H20 moves from O9 to O10.", "unstable_mode_per_cm": "179i", "that_mode_mostly_changes": ["Si2–F8", "F8–H19"], "free_energy_at_25_C_kJ_per_mol": {"ωB97M-V": 65.0, "PBE0-D3(BJ)": 67.5, "r²SCAN-D4": 55.2, "LC-ωPBE-D3(BJ)": 70.3, "CCSD(T)": 78.0, "ωB97M-V in C-PCM": 76.9}, "energy_without_thermal_terms_by_ωB97M-V_kJ_per_mol": -6.2, "centre": "Si2", "centre's_charge": 1.91, "centre's_neighbours": [{"atoms": "Si2–O6", "group": "O(Si), which leaves", "length_ang": 1.643, "bond_order": 0.69, "charge": -1.01, "hydrogen_bonds_accepted": 0}, {"atoms": "Si2–O1", "group": "OH", "length_ang": 1.651, "bond_order": 0.74, "charge": -0.91, "hydrogen_bonds_accepted": 0, "angle_from_the_leaving_atom": 120}, {"atoms": "Si2–O3", "group": "OH", "length_ang": 1.67, "bond_order": 0.69, "charge": -0.88, "hydrogen_bonds_accepted": 1, "angle_from_the_leaving_atom": 116}, {"atoms": "Si2–O4", "group": "O(Si)", "length_ang": 1.68, "bond_order": 0.63, "charge": -1.04, "hydrogen_bonds_accepted": 0, "angle_from_the_leaving_atom": 99}, {"atoms": "Si2–F8", "group": "F", "length_ang": 2.108, "bond_order": 0.24, "charge": -0.61, "hydrogen_bonds_accepted": 1, "angle_from_the_leaving_atom": 83}], "other_changing_bonds": [{"atoms": "F8–H19", "length_ang": 1.318, "bond_order": 0.26}, {"atoms": "O9–H19", "length_ang": 1.077, "bond_order": 0.56}, {"atoms": "O9–H20", "length_ang": 1.042, "bond_order": 0.62}, {"atoms": "O10–H20", "length_ang": 1.495, "bond_order": 0.21}]}, {"point": "intermediate 1", "what": "an adduct", "molecules": "Si₃H₈O₄F⁻ + H₃O⁺ + H₂O", "free_energy_at_25_C_kJ_per_mol": {"ωB97M-V": 49.3, "PBE0-D3(BJ)": 49.9, "r²SCAN-D4": 38.2, "LC-ωPBE-D3(BJ)": 52.5, "CCSD(T)": 59.3, "ωB97M-V in C-PCM": 58.8}, "energy_without_thermal_terms_by_ωB97M-V_kJ_per_mol": -22.7, "centre": "Si2", "centre's_charge": 1.91, "centre's_neighbours": [{"atoms": "Si2–O6", "group": "O(Si), which leaves", "length_ang": 1.795, "bond_order": 0.48, "charge": -0.96, "hydrogen_bonds_accepted": 1}, {"atoms": "Si2–O1", "group": "OH", "length_ang": 1.67, "bond_order": 0.72, "charge": -0.92, "hydrogen_bonds_accepted": 0, "angle_from_the_leaving_atom": 89}, {"atoms": "Si2–O3", "group": "OH", "length_ang": 1.687, "bond_order": 0.67, "charge": -0.88, "hydrogen_bonds_accepted": 1, "angle_from_the_leaving_atom": 90}, {"atoms": "Si2–O4", "group": "O(Si)", "length_ang": 1.666, "bond_order": 0.65, "charge": -1.01, "hydrogen_bonds_accepted": 0, "angle_from_the_leaving_atom": 89}, {"atoms": "Si2–F8", "group": "F", "length_ang": 1.736, "bond_order": 0.48, "charge": -0.64, "hydrogen_bonds_accepted": 0, "angle_from_the_leaving_atom": 180}]}, {"point": "saddle 2", "what": "Between the two ends of its descents, H19 moves from O9 to O6.", "unstable_mode_per_cm": "378i", "that_mode_mostly_changes": ["O6–H19", "O9–H19"], "free_energy_at_25_C_kJ_per_mol": {"ωB97M-V": 46.9, "PBE0-D3(BJ)": 47.9, "r²SCAN-D4": 35.4, "LC-ωPBE-D3(BJ)": 50.3, "CCSD(T)": 57.3, "ωB97M-V in C-PCM": 53.8}, "energy_without_thermal_terms_by_ωB97M-V_kJ_per_mol": -21.2, "note": "By ωB97M-V, with the thermal terms, it lies under a neighbouring minimum, and so is no barrier from that side.", "centre": "Si2", "centre's_charge": 1.91, "centre's_neighbours": [{"atoms": "Si2–O6", "group": "O(Si), which leaves", "length_ang": 1.817, "bond_order": 0.45, "charge": -0.93, "hydrogen_bonds_accepted": 1}, {"atoms": "Si2–O1", "group": "OH", "length_ang": 1.684, "bond_order": 0.68, "charge": -0.88, "hydrogen_bonds_accepted": 1, "angle_from_the_leaving_atom": 89}, {"atoms": "Si2–O3", "group": "OH", "length_ang": 1.668, "bond_order": 0.71, "charge": -0.9, "hydrogen_bonds_accepted": 0, "angle_from_the_leaving_atom": 87}, {"atoms": "Si2–O4", "group": "O(Si)", "length_ang": 1.66, "bond_order": 0.67, "charge": -1.02, "hydrogen_bonds_accepted": 0, "angle_from_the_leaving_atom": 89}, {"atoms": "Si2–F8", "group": "F", "length_ang": 1.73, "bond_order": 0.49, "charge": -0.64, "hydrogen_bonds_accepted": 0, "angle_from_the_leaving_atom": 178}], "other_changing_bonds": [{"atoms": "O6–H19", "length_ang": 1.263, "bond_order": 0.36}, {"atoms": "O9–H19", "length_ang": 1.159, "bond_order": 0.47}]}, {"point": "intermediate 2", "what": "an adduct", "molecules": "Si₃H₉O₄F + 2 H₂O", "free_energy_at_25_C_kJ_per_mol": {"ωB97M-V": 41.6, "PBE0-D3(BJ)": 45.8, "r²SCAN-D4": 37.2, "LC-ωPBE-D3(BJ)": 46.7, "CCSD(T)": 48.4, "ωB97M-V in C-PCM": 44.6}, "energy_without_thermal_terms_by_ωB97M-V_kJ_per_mol": -31.0, "centre": "Si2", "centre's_charge": 1.93, "centre's_neighbours": [{"atoms": "Si2–O6", "group": "OH(Si), which leaves", "length_ang": 1.887, "bond_order": 0.39, "charge": -0.85, "hydrogen_bonds_accepted": 0}, {"atoms": "Si2–O1", "group": "OH", "length_ang": 1.658, "bond_order": 0.73, "charge": -0.91, "hydrogen_bonds_accepted": 0, "angle_from_the_leaving_atom": 87}, {"atoms": "Si2–O3", "group": "OH", "length_ang": 1.671, "bond_order": 0.69, "charge": -0.88, "hydrogen_bonds_accepted": 1, "angle_from_the_leaving_atom": 87}, {"atoms": "Si2–O4", "group": "O(Si)", "length_ang": 1.655, "bond_order": 0.66, "charge": -1.01, "hydrogen_bonds_accepted": 0, "angle_from_the_leaving_atom": 85}, {"atoms": "Si2–F8", "group": "F", "length_ang": 1.702, "bond_order": 0.52, "charge": -0.63, "hydrogen_bonds_accepted": 0, "angle_from_the_leaving_atom": 179}]}, {"point": "saddle 3", "what": "Between the two ends of its descents, Si2–O6 breaks.", "unstable_mode_per_cm": "151i", "that_mode_mostly_changes": ["Si2–O6"], "free_energy_at_25_C_kJ_per_mol": {"ωB97M-V": 43.3, "PBE0-D3(BJ)": 48.9, "r²SCAN-D4": 41.4, "LC-ωPBE-D3(BJ)": 51.6, "CCSD(T)": 48.7, "ωB97M-V in C-PCM": 45.7}, "energy_without_thermal_terms_by_ωB97M-V_kJ_per_mol": -23.5, "centre": "Si2", "centre's_charge": 1.96, "centre's_neighbours": [{"atoms": "Si2–O6", "group": "OH(Si), which leaves", "length_ang": 2.289, "bond_order": 0.2, "charge": -0.88, "hydrogen_bonds_accepted": 0}, {"atoms": "Si2–O1", "group": "OH", "length_ang": 1.65, "bond_order": 0.72, "charge": -0.88, "hydrogen_bonds_accepted": 1, "angle_from_the_leaving_atom": 82}, {"atoms": "Si2–O3", "group": "OH", "length_ang": 1.634, "bond_order": 0.77, "charge": -0.9, "hydrogen_bonds_accepted": 0, "angle_from_the_leaving_atom": 83}, {"atoms": "Si2–O4", "group": "O(Si)", "length_ang": 1.627, "bond_order": 0.7, "charge": -1.01, "hydrogen_bonds_accepted": 0, "angle_from_the_leaving_atom": 79}, {"atoms": "Si2–F8", "group": "F", "length_ang": 1.645, "bond_order": 0.57, "charge": -0.61, "hydrogen_bonds_accepted": 0, "angle_from_the_leaving_atom": 179}]}, {"point": "the products' complex", "molecules": "Si₂H₅O₃F + SiH₄O + 2 H₂O", "free_energy_at_25_C_kJ_per_mol": {"ωB97M-V": 14.5, "PBE0-D3(BJ)": 12.3, "r²SCAN-D4": 9.0, "LC-ωPBE-D3(BJ)": 19.5, "CCSD(T)": 15.6, "ωB97M-V in C-PCM": 19.7}, "energy_without_thermal_terms_by_ωB97M-V_kJ_per_mol": -49.6, "centre": "Si2", "centre's_charge": 2.0, "centre's_neighbours": [{"atoms": "Si2–O6", "group": "OH(Si), which leaves", "length_ang": 3.585, "bond_order": 0, "charge": -0.89, "hydrogen_bonds_accepted": 1}, {"atoms": "Si2–O1", "group": "OH", "length_ang": 1.615, "bond_order": 0.8, "charge": -0.94, "hydrogen_bonds_accepted": 0}, {"atoms": "Si2–O3", "group": "OH", "length_ang": 1.62, "bond_order": 0.78, "charge": -0.94, "hydrogen_bonds_accepted": 0}, {"atoms": "Si2–O4", "group": "O(Si)", "length_ang": 1.617, "bond_order": 0.73, "charge": -1.02, "hydrogen_bonds_accepted": 0}, {"atoms": "Si2–F8", "group": "F", "length_ang": 1.609, "bond_order": 0.62, "charge": -0.59, "hydrogen_bonds_accepted": 0}]}], "barrier": {"at_25_C_kJ_per_mol": {"ωB97M-V": 65.0, "PBE0-D3(BJ)": 67.5, "r²SCAN-D4": 55.2, "LC-ωPBE-D3(BJ)": 70.3, "CCSD(T)": 78.0, "ωB97M-V in C-PCM": 76.9}, "range_over_the_methods_kJ_per_mol": 22.8, "that_range_as_percent_of_ωB97M-V's_barrier": 35, "by_ωB97M-V_it_runs": "from the separate reactants to saddle 1", "its_parts_by_ωB97M-V_kJ_per_mol": {"energy_in_a_vacuum": -13.4, "the_continuum": 7.2, "zero_point_energy": 12.7, "thermal_enthalpy": -5.8, "minus_T_times_entropy": 64.3}, "the_same_rise_by_the_structures'_B3LYP-D4_kJ_per_mol": 77.3}, "rates": [{"celsius": 25, "barrier_by_ωB97M-V_kJ_per_mol": 65.0, "log10_of_the_rate_per_second_with_1_mol_per_L_of_etchant": {"ωB97M-V": 1.4, "PBE0-D3(BJ)": 1.0, "r²SCAN-D4": 3.1, "LC-ωPBE-D3(BJ)": 0.5, "CCSD(T)": -0.9, "ωB97M-V in C-PCM": -0.7}, "log10_of_the_dilute_rate_constant_from_the_separate_reactants_by_ωB97M-V_L_per_mol_s": 1.4}, {"celsius": 80, "barrier_by_ωB97M-V_kJ_per_mol": 76.6, "log10_of_the_rate_per_second_with_1_mol_per_L_of_etchant": {"ωB97M-V": 1.5, "PBE0-D3(BJ)": 1.2, "r²SCAN-D4": 3.0, "LC-ωPBE-D3(BJ)": 0.7, "CCSD(T)": -0.4, "ωB97M-V in C-PCM": -0.2}}], "net_reaction": {"about": "That bond's reaction with the neutral reagent, between separate molecules in the continuum with no explicit water, each at 1 mol/L but for water, which is pure. Against eight measured equilibria, ωB97M-V's net reactions are 28 kJ/mol (109%) too favourable for the four in which HF replaces a borate's OH, and 6 (47%) off on average for the rest. Against the NBS tables (Wagman et al., J. Phys. Chem. Ref. Data 11, Suppl. 2, 1982), ωB97M-V in SMD hydrates a lone HF 14 kJ/mol (43%) too weakly, and a water 4 kJ/mol (16%) too strongly, which by itself makes the side with HF too high.", "smiles": "F + O[Si](O)(O[SiH3])O[SiH3] >> O[SiH3] + O[Si](O)(F)O[SiH3]", "free_energy_at_25_C_kJ_per_mol": {"ωB97M-V": -26.8, "PBE0-D3(BJ)": -24.6, "r²SCAN-D4": -29.7, "LC-ωPBE-D3(BJ)": -23.0, "CCSD(T)": -25.6, "ωB97M-V in C-PCM": -24.1}, "energy_without_thermal_terms_by_ωB97M-V_kJ_per_mol": -21.8}, "other_saddles_or_held_points": {"about": "These are the structures' own B3LYP-D4 energies, with no thermal terms, above the reactants' complex. None is on the paths above.", "list": [{"between": ["intermediate 1", "an adduct"], "is_a_saddle": true, "energy_kJ_per_mol": 35.9, "changing_bonds_ang": ["O–H 1.16", "O–H 1.26"]}, {"between": ["intermediate 1", "an adduct"], "is_a_saddle": true, "energy_kJ_per_mol": 36.2, "changing_bonds_ang": ["O–H 1.26", "O–H 1.16"]}, {"between": ["the reactants' complex", "an adduct"], "is_a_saddle": true, "energy_kJ_per_mol": 69.1, "changing_bonds_ang": ["Si–F 2.47", "O–H 1.55", "F–H 1.72", "O–H 1.08", "O–H 1.02", "O–H 1.39"]}]}, "starts_in_the_search": 9533, "series": ["Si–OSiH₃, with OH or OSiH₃ on the centre, in which what changes is the number of OSiH₃ groups on the centre", "Si(OSiH₃)–OSiH₃, with OH or F on the centre, in which what changes is the number of F groups on the centre", "Si(OSiH₃)(OH)₂–OSiH₃ with each etchant"], "structures_ang": {"the separate cluster": ["O -2.441 0.734 0.450", "Si -0.810 0.674 0.385", "O -0.113 2.071 0.872", "O -0.294 0.429 -1.129", "Si 0.935 0.482 -2.228", "O -0.396 -0.566 1.340", "Si 0.429 -1.984 1.510", "H -2.897 1.464 0.005", "H -0.295 2.407 1.763", "H 0.892 1.777 -2.947", "H 2.237 0.339 -1.533", "H 0.745 -0.633 -3.183", "H 1.373 -1.848 2.644", "H 1.174 -2.278 0.263", "H -0.540 -3.069 1.789"], "the reactants' complex": ["O 1.609 -0.433 -0.079", "Si 0.714 0.833 0.482", "O 0.624 0.863 2.102", "O -0.742 0.640 -0.190", "Si -1.780 0.178 -1.380", "O 1.384 2.241 0.050", "Si 1.674 3.357 -1.129", "F -0.638 -1.222 3.201", "O -1.540 -2.619 1.485", "O 0.341 -2.878 -0.368", "H 2.533 -0.518 0.203", "H -0.869 -2.720 0.745", "H -1.035 -0.495 -2.471", "H -2.467 1.380 -1.906", "H -2.774 -0.756 -0.801", "H 2.900 2.980 -1.872", "H 1.863 4.673 -0.478", "H 0.522 3.409 -2.060", "H 0.182 0.106 2.554", "H -2.322 -2.206 1.084", "H -1.040 -1.824 2.447", "H 0.846 -2.034 -0.340", "H 0.017 -2.954 -1.279"], "saddle 1": ["O 0.179 0.237 2.684", "Si -0.399 0.094 1.144", "O -0.832 -1.416 0.577", "O -1.941 0.682 1.463", "Si -2.848 1.928 0.910", "O 0.053 1.187 0.005", "Si 1.380 1.629 -0.863", "F 1.539 -0.674 0.833", "O 2.238 -2.264 -0.813", "O -0.062 -2.441 -1.823", "H 1.086 -0.090 2.783", "H -1.786 -1.571 0.656", "H -4.151 1.888 1.619", "H -3.097 1.815 -0.550", "H -2.198 3.237 1.178", "H 0.987 2.832 -1.636", "H 2.518 1.981 0.019", "H 1.789 0.569 -1.814", "H 1.967 -1.544 -0.060", "H 1.357 -2.388 -1.357", "H 2.896 -1.855 -1.403", "H -0.215 -1.805 -2.540", "H -0.459 -2.031 -1.013"], "intermediate 1": ["O 0.488 -1.247 1.530", "Si 0.794 -0.264 0.215", "O 0.787 1.412 0.405", "O 1.029 -0.901 -1.307", "Si 2.302 -1.376 -2.231", "O -0.969 -0.219 -0.118", "Si -1.687 -0.539 -1.582", "F 2.500 -0.303 0.532", "O -2.391 0.512 1.738", "O -1.029 2.621 2.035", "H 1.285 -1.478 2.029", "H 1.667 1.768 0.599", "H 1.747 -1.831 -3.529", "H 3.036 -2.500 -1.601", "H 3.241 -0.254 -2.476", "H -1.186 0.348 -2.656", "H -3.130 -0.256 -1.372", "H -1.546 -1.958 -1.983", "H -0.298 2.273 1.459", "H -1.776 0.126 0.917", "H -2.317 -0.099 2.493", "H -0.630 2.764 2.907", "H -1.915 1.397 1.996"], "saddle 2": ["O -1.681 0.528 -0.037", "Si -0.653 -0.500 0.814", "O -0.498 -0.408 2.472", "O 0.299 -1.520 -0.085", "Si 0.109 -3.012 -0.750", "O 0.643 0.769 0.707", "Si 1.129 1.839 1.889", "F -1.908 -1.683 0.953", "O 1.533 1.093 -1.519", "O -0.828 1.486 -2.458", "H -2.566 0.153 -0.161", "H -1.125 -0.953 2.969", "H 1.338 -3.299 -1.529", "H -0.050 -4.055 0.294", "H -1.060 -3.055 -1.663", "H 1.978 2.834 1.190", "H 1.936 1.170 2.934", "H -0.031 2.527 2.497", "H 1.152 0.905 -0.441", "H 1.907 0.266 -1.871", "H 0.673 1.283 -2.036", "H -1.237 1.210 -1.599", "H -1.060 2.421 -2.571"], "intermediate 2": ["O -1.293 -0.703 -1.555", "Si -0.354 -0.950 -0.211", "O -0.939 -0.531 1.297", "O 1.257 -1.302 -0.355", "Si 2.230 -2.632 -0.322", "O 0.196 0.845 -0.403", "Si 1.808 1.365 -0.414", "F -0.811 -2.581 -0.044", "O -1.607 2.601 -0.507", "O -2.561 1.643 1.809", "H -1.828 -1.470 -1.806", "H -1.332 -1.276 1.776", "H 3.620 -2.149 -0.494", "H 2.109 -3.339 0.976", "H 1.888 -3.561 -1.425", "H 2.510 0.882 -1.618", "H 2.490 0.952 0.827", "H 1.695 2.841 -0.461", "H -1.963 0.864 1.715", "H -0.552 1.569 -0.492", "H -2.082 2.375 0.339", "H -2.238 2.121 2.589", "H -2.243 2.438 -1.221"], "saddle 3": ["O -0.992 1.445 0.261", "Si -0.808 0.041 1.110", "O 0.425 -0.065 2.177", "O -1.316 -1.317 0.371", "Si -2.465 -2.501 0.432", "O 0.877 -0.262 -0.410", "Si 0.801 -1.445 -1.581", "F -2.013 0.240 2.213", "O 2.809 1.504 -0.410", "O 1.002 3.411 0.232", "H -1.779 1.957 0.507", "H 1.295 -0.275 1.808", "H -3.817 -1.901 0.341", "H -2.229 -3.398 -0.720", "H -2.341 -3.259 1.700", "H -0.416 -1.288 -2.408", "H 2.000 -1.277 -2.441", "H 0.827 -2.789 -0.965", "H 1.637 0.402 -0.445", "H 3.194 1.640 -1.290", "H 2.257 2.310 -0.234", "H 0.793 4.059 -0.458", "H 0.260 2.766 0.211"], "the products' complex": ["O 0.093 0.833 3.038", "Si 1.222 0.289 2.020", "O 1.619 1.311 0.827", "O 0.844 -1.174 1.443", "Si 0.942 -2.310 0.251", "O 0.316 0.743 -1.418", "Si 0.843 0.320 -2.933", "F 2.537 0.139 2.936", "O -2.268 1.390 1.966", "O -2.140 0.148 -0.523", "H -0.806 1.067 2.663", "H 1.184 1.160 -0.056", "H -0.367 -2.399 -0.435", "H 1.270 -3.610 0.881", "H 1.999 -1.942 -0.720", "H 0.521 -1.099 -3.225", "H 0.214 1.178 -3.969", "H 2.308 0.525 -2.930", "H -0.618 0.541 -1.141", "H -2.267 0.970 1.074", "H -2.369 2.340 1.798", "H -2.870 0.398 -1.114", "H -2.206 -0.817 -0.435"]}, "run_times": ["search by a learned potential (OrbMol-v2) plus a model of solvation, 4 runs (8 to 23 atoms): 97 to 1,152 s each on 16 vCPUs (AMD EPYC, Intel Xeon).", "convergence of saddles, with the descents to their ends, by B3LYP-D4 in C-PCM water, in PySCF, 6 runs (23 atoms): 191 to 1,022 s each on 8 vCPUs (AMD EPYC).", "relaxation of the lowest candidates by B3LYP-D4 in C-PCM water, in PySCF, 4 runs (23 atoms): 318 to 402 s each on 8 vCPUs (AMD EPYC).", "vibrations by B3LYP-D4 in C-PCM water, in PySCF, 8 runs (15 to 23 atoms): 145 to 658 s each on 16 vCPUs (AMD EPYC, Intel Xeon).", "def2-TZVPD single points in PySCF, in four functionals in SMD water, and in ωB97M-V also in C-PCM and a vacuum, 14 runs (2 to 23 atoms): 11 to 792 s each on 4 vCPUs (AMD EPYC, Intel Xeon).", "relaxation of the lowest candidates by B3LYP-D4 in C-PCM water, in PySCF, 5 runs (2 to 15 atoms): 12 to 315 s each on 4 vCPUs (AMD EPYC, Intel Xeon).", "vibrations by B3LYP-D4 in C-PCM water, in PySCF, 4 runs (2 to 11 atoms): 7 to 245 s each on 4 vCPUs (AMD EPYC).", "search by a learned potential (OrbMol-v2) plus a model of solvation, 2 runs (2 to 6 atoms): 11 to 18 s each on 4 vCPUs (AMD EPYC)."]}